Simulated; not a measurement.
{"material": "amorphous Ta₅₁Ga₄₉ oxide", "family": "optical oxide films and glasses", "design": {"base": "Ta", "second": "Ga", "second_percent": 49, "third": null, "third_percent": 0, "fourth": null, "fourth_percent": 0}, "nominal_atomic_percent": {"Ga": 16.28, "O": 66.78, "Ta": 16.94}, "method": "One cell of this glass, which learned potentials quenched from the melt and DFT then relaxed. One cell's values scatter about the glass's. Springs kept the hot anions from pairing. So fast a quench leaves more disorder than a real glass has, and the composition may really crystallise or unmix. VASP then calculated the cells in r²SCAN+rVV10 at one k-point, without spin. A cell counts as relaxed if no force is over 0.15 eV/Å. A learned potential proposes how the ions follow a strain or a field, and directions in which it slides are pinned. That can leave one cell's modulus a fifth too high. The moduli are Voigt's averages, an upper bound. Neighbours are counted within 1.32 times the cation's usual distance to its three nearest anions, and their means are over the cations. The mean bond length averages each kind of bond's median. The formation energy is from the elements' crystals and molecules, whose runs had their own cutoff and k-meshes, with no correction. The electrons' responses are plain r²SCAN's. The spectrum is of independent electrons on a finer mesh, with the empty bands raised by HSE06's shift. Tauc's line is fitted where α is 30,000 to 200,000 per cm, and no gap is given where it ends well below the cells' lowest transitions. The index is at 633 nm, from ε∞ in a finite field, with that spectrum's dispersion.", "check_against_measurements": {"summary": "Against measurements on dense films and bulk glasses of oxides and oxynitrides, this method's mean error, and its root-mean-square error in a change, were: density 1% low and 5% (45 cases); Young's modulus 18% low and 21% (29 cases); index 1% high and 3% (34 cases); dielectric constant κ 3% low and 37% (76 cases); Tauc gap 13% low and 23% (31 cases, and 1 with no value). Over amorphous materials of all sorts, they were 1% high and 2% for 50 bond lengths, and 1% high and 13% for 53 coordination numbers. No formation energy or thermal conductivity was compared.", "properties": {"density": {"bar": "met", "least_change_taken_as_resolved": "12%"}, "Young's modulus": {"bar": "missed, with an error in a change of 21% (23% among films), against a bar of 11% and 64% for predicting no change", "least_change_taken_as_resolved": "26%"}, "refractive index": {"bar": "missed, with an error in a change of 4.1% among films, against a bar of 3.5% and 19% for predicting no change", "least_change_taken_as_resolved": "7%"}, "dielectric constant κ": {"bar": "missed, with an error in a change of 37% (45% among films), against a bar of 15% and 90% for predicting no change", "least_change_taken_as_resolved": "57%"}, "Tauc gap": {"bar": "missed, with an error in a change of 23%, against a bar of 9% and 39% for predicting no change", "least_change_taken_as_resolved": "26%"}, "mean bond length": {"bar": "missed, with an error in a change of 2.7% among films, against a bar of 2% and 22% for predicting no change", "least_change_taken_as_resolved": "4%"}, "mean coordination number": {"bar": "missed, with an error in a change of 13% (15% among films), against a bar of 10% and 69% for predicting no change", "least_change_taken_as_resolved": "17%"}}}, "atoms_in_the_cell": {"Ga": 16, "O": 69, "Ta": 18}, "density_g_per_cm3": 6.434, "youngs_modulus_gpa": 94.752, "mean_coordination": 5.118, "mean_bond_length_angstrom": 1.944, "formation_energy_ev_per_atom": -2.602, "static_dielectric_constant": 12.122, "refractive_index": 1.96, "bulk_modulus_gpa": 74.805, "shear_modulus_gpa": 36.757, "electronic_dielectric_constant": 3.711, "hse06_gap_between_levels_at_gamma_ev": 4.948, "failures": [], "structure_from_the_learned_potential": {"cubic_cell_side_angstrom": 11.257, "positions_angstrom": {"Ga": [[0.566, 7.008, 9.641], [0.911, 3.828, 9.114], [3.32, 8.198, 0.543], [5.38, 6.589, 4.741], [0.472, 8.028, 1.56], [8.896, 9.17, 1.862], [4.657, 10.429, 9.565], [10.566, 5.273, 0.058], [9.165, 4.006, 7.481], [2.979, 0.634, 0.57], [0.342, 3.411, 5.88], [8.263, 7.037, 6.055], [7.215, 9.457, 7.881], [1.52, 9.774, 10.123], [6.324, 2.499, 7.997], [9.435, 2.777, 1.993]], "O": [[4.047, 6.975, 10.623], [9.621, 3.424, 5.627], [2.54, 3.155, 8.593], [6.153, 10.3, 6.527], [2.148, 9.518, 5.151], [4.504, 2.078, 7.631], [7.977, 2.506, 7.186], [11.108, 8.589, 6.171], [5.992, 5.958, 3.156], [8.578, 2.13, 3.451], [10.883, 6.265, 1.541], [9.443, 3.885, 0.438], [1.79, 0.978, 6.733], [2.129, 6.862, 5.492], [10.768, 1.487, 1.621], [6.516, 4.171, 1.049], [3.229, 8.07, 7.778], [2.498, 3.593, 3.226], [0.001, 2.593, 10.152], [5.595, 8.928, 8.864], [2.88, 6.235, 3.122], [2.317, 8.656, 2.094], [0.43, 7.44, 3.447], [1.214, 0.357, 9.367], [9.004, 0.236, 5.741], [7.753, 10.477, 1.095], [1.866, 2.108, 0.873], [2.294, 3.782, 6.084], [3.802, 0.297, 5.005], [10.037, 6.578, 10.063], [9.692, 0.226, 10.575], [0.895, 6.398, 7.869], [6.283, 6.336, 8.903], [7.812, 7.686, 1.787], [3.723, 0.96, 10.176], [4.352, 8.085, 4.299], [8.17, 8.251, 8.996], [9.134, 9.325, 3.696], [10.481, 9.214, 1.092], [6.207, 10.419, 3.468], [8.806, 5.898, 7.439], [4.261, 5.129, 5.407], [5.935, 10.878, 10.888], [10.966, 3.79, 2.682], [6.487, 1.61, 5.194], [0.027, 10.814, 4.773], [0.537, 4.991, 4.74], [8.458, 8.887, 6.478], [4.341, 0.191, 1.69], [5.796, 4.146, 7.379], [7.739, 5.81, 11.089], [8.753, 5.13, 2.701], [6.486, 7.012, 6.042], [3.753, 10.838, 8.008], [3.709, 5.556, 8.255], [1.393, 7.901, 11.122], [3.329, 9.6, 10.556], [1.946, 0.676, 3.104], [11.042, 3.728, 7.641], [1.349, 10.865, 0.435], [5.014, 8.66, 1.327], [8.414, 4.265, 9.232], [8.051, 1.95, 0.614], [9.418, 6.571, 4.723], [7.633, 11.02, 8.862], [0.77, 8.786, 8.78], [0.893, 5.186, 10.34], [0.691, 2.068, 4.644], [6.819, 2.161, 9.792]], "Ta": [[9.826, 9.74, 5.315], [5.598, 11.212, 5.075], [0.072, 1.009, 11.057], [1.771, 0.248, 4.972], [2.551, 8.077, 3.938], [5.764, 10.277, 1.587], [4.597, 7.205, 8.899], [1.149, 2.379, 2.661], [10.553, 5.809, 3.479], [7.645, 3.631, 10.921], [2.784, 1.106, 8.408], [7.294, 5.901, 1.859], [7.747, 0.389, 10.599], [3.927, 4.043, 7.249], [8.415, 1.919, 5.281], [1.457, 7.927, 7.032], [2.554, 5.018, 4.483], [8.172, 6.456, 9.268]]}}, "structure_relaxed_by_dft": {"cubic_cell_side_angstrom": 11.222, "positions_angstrom": {"Ga": [[0.615, 6.956, 9.604], [0.929, 3.825, 9.084], [3.325, 8.152, 0.548], [5.342, 6.616, 4.78], [0.481, 8.021, 1.581], [8.874, 9.155, 1.835], [4.64, 10.397, 9.516], [10.532, 5.247, 0.067], [9.141, 4.007, 7.456], [2.979, 0.637, 0.581], [0.34, 3.399, 5.852], [8.228, 7.04, 6.045], [7.204, 9.443, 7.872], [1.51, 9.73, 10.113], [6.312, 2.456, 7.955], [9.367, 2.761, 1.984]], "O": [[4.062, 6.915, 10.606], [9.58, 3.443, 5.591], [2.549, 3.127, 8.551], [6.119, 10.209, 6.499], [2.137, 9.475, 5.22], [4.486, 2.042, 7.584], [7.988, 2.478, 7.184], [11.071, 8.542, 6.159], [5.974, 5.969, 3.209], [8.528, 2.106, 3.45], [10.798, 6.277, 1.54], [9.406, 3.852, 0.424], [1.72, 0.962, 6.709], [2.132, 6.839, 5.471], [10.724, 1.486, 1.622], [6.418, 4.231, 1.012], [3.25, 8.033, 7.751], [2.454, 3.623, 3.182], [0.005, 2.587, 10.109], [5.591, 8.891, 8.849], [2.956, 6.264, 3.125], [2.325, 8.68, 2.103], [0.462, 7.405, 3.442], [1.192, 0.338, 9.332], [9.046, 0.236, 5.739], [7.736, 10.462, 1.077], [1.848, 2.108, 0.847], [2.297, 3.756, 6.038], [3.765, 0.294, 4.975], [10.044, 6.547, 10.01], [9.635, 0.246, 10.536], [0.949, 6.337, 7.834], [6.288, 6.29, 8.89], [7.757, 7.691, 1.767], [3.696, 0.947, 10.126], [4.359, 8.141, 4.328], [8.158, 8.262, 9.012], [9.063, 9.272, 3.676], [10.466, 9.215, 1.067], [6.219, 10.377, 3.467], [8.81, 5.907, 7.418], [4.25, 5.114, 5.4], [5.91, 10.827, 10.857], [10.896, 3.796, 2.685], [6.467, 1.57, 5.228], [0.041, 10.713, 4.628], [0.53, 4.99, 4.73], [8.441, 8.879, 6.474], [4.339, 0.162, 1.689], [5.804, 4.11, 7.315], [7.773, 5.802, 11.07], [8.691, 5.103, 2.682], [6.439, 7.012, 6.112], [3.727, 10.783, 7.946], [3.721, 5.52, 8.245], [1.41, 7.864, 11.105], [3.325, 9.548, 10.512], [1.967, 0.69, 3.072], [11.017, 3.716, 7.617], [1.345, 10.834, 0.448], [5.01, 8.586, 1.343], [8.383, 4.269, 9.204], [7.981, 1.965, 0.632], [9.361, 6.571, 4.69], [7.558, 11.051, 8.806], [0.781, 8.747, 8.746], [0.931, 5.158, 10.345], [0.666, 2.042, 4.607], [6.77, 2.174, 9.774]], "Ta": [[9.809, 9.693, 5.275], [5.564, 11.142, 5.065], [0.07, 1.001, 11.014], [1.756, 0.234, 4.939], [2.552, 8.08, 3.933], [5.764, 10.212, 1.589], [4.612, 7.17, 8.88], [1.124, 2.376, 2.637], [10.489, 5.773, 3.46], [7.592, 3.655, 10.886], [2.762, 1.087, 8.357], [7.226, 5.907, 1.864], [7.697, 0.417, 10.569], [3.926, 4.024, 7.212], [8.391, 1.9, 5.28], [1.473, 7.911, 7.016], [2.534, 5.032, 4.463], [8.178, 6.456, 9.248]]}}, "run_times": ["melt and quench on the learned potential PET-MAD-S 1.6 (with VASP's single points, to correct its pressure), 6 runs (102 to 103 atoms): 2,753 to 5,560 s each on 16 vCPUs (AMD EPYC).", "r²SCAN+rVV10 relaxation in VASP, 6 runs (102 to 103 atoms): 874 to 6,448 s each on 16 vCPUs (AMD EPYC).", "r²SCAN response to a field in VASP, 4 runs (102 to 103 atoms): 1,883 to 3,687 s each on 16 vCPUs (AMD EPYC, Intel Xeon).", "r²SCAN+rVV10 force constants in VASP, 4 runs (102 to 103 atoms): 1,232 to 1,575 s each on 16 vCPUs (AMD EPYC, Intel Xeon).", "r²SCAN+rVV10 elastic constants in VASP, 6 runs (102 to 103 atoms): 2,479 to 7,271 s each on 16 vCPUs (AMD EPYC, Intel Xeon).", "HSE06 levels in VASP, 4 runs (102 to 103 atoms): 252 to 592 s each on 16 vCPUs (AMD EPYC, Intel Xeon).", "r²SCAN optical spectrum in VASP, 4 runs (102 to 103 atoms): 1,300 to 2,788 s each on 16 vCPUs (AMD EPYC, Intel Xeon)."]}